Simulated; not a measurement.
{"formula": "Sc2Pt2Au", "space_group": "P4/mbm", "property": "electric field gradients and quadrupole couplings", "method": {"name": "r²SCAN", "program": "dft", "known_error": "These runs use's own PAW data, which differ from the ground state's."}, "notes": ["The gradients are for atoms at rest. Vzz is the tensor's principal value of largest size. A coupling is the size of eQVzz/h, for the isotope's tabulated quadrupole moment Q (Stone, IAEA, INDC(NDS)-0833, 2021).", "Spin–orbit coupling is left out, which can move the gradients at and beside Pt and Au. In our tests it moved some heavy elements' by next to nothing, and Bi's in Bi₂Se₃ by over half.", "We haven't compared a gradient at Pt with measurement, so the known error doesn't cover it."], "caution": "Some of these results are doubtful; see the notes after them.", "structure": {"cell": {"a": 7.401, "c": 3.344}, "sites": [["Sc", "4g", 0.1665, 0.6665, 0], ["Pt", "4h", 0.3663, 0.8663, 0.5], ["Au", "2b", 0, 0, 0.5]], "relaxed_in": "r²SCAN", "starting_structure": "a calculated one from the Alexandria database"}, "values": {"sites": {"Sc": {"Vzz_1e21_V_per_m2": 3.38, "asymmetry": 0.08, "isotope": "45Sc", "quadrupole_coupling_size_MHz": 18.0, "highest_NQR_line_MHz": 3.86}, "Pt": {"Vzz_1e21_V_per_m2": 22.0, "asymmetry": 0.14}, "Au": {"Vzz_1e21_V_per_m2": 27.9, "asymmetry": 0.0, "Vzz_axis": "along c", "isotope": "197Au", "quadrupole_coupling_size_MHz": 368, "highest_NQR_line_MHz": 184}}}, "ground_state": {"method": "r²SCAN", "program": "dft", "energy_above_hull_meV_per_atom": 40, "magnetic_order": "none"}, "notes_on_the_results": {"notes": ["By Löwdin's projections in the DFT code, Au's d orbitals hold 9.69 electrons, and dxy + dx²−y² − (dxz + dyz)/2 − dz² is −0.06, with z along the axis of Vzz. These counts move charge from anions to cations, so they compare only between sites with like neighbours, and to about 0.03 electron. A positive imbalance makes Vzz more positive, but uneven p orbitals, which aren't counted, often outweigh it.", "The gradient at Pt is what is left of large parts that cancel.", "The gradient at Au is less sure than the known error says. Those of linear gold(I) were 11 to 38% too small, and those of square-planar gold(III) up to 1.9 mm/s off, most of all where the measured one is near zero.", "At Sc and Pt, a coarser mesh of k-points may change the gradient by up to a quarter, or by 0.04 × 10²¹ V/m² where it is small."]}, "run_times": {"this_property": ["r²SCAN single point with electric field gradients (10 atoms, 2,160 k-points): 1.8 min on 4 vCPUs (Intel Xeon).", "r²SCAN single point with electric field gradients on a coarser k-mesh as a check (10 atoms, 936 k-points): 98 s on 4 vCPUs (Intel Xeon).", "r²SCAN single point (10 atoms, 500 k-points): 28 s on 4 vCPUs (AMD EPYC).", "Together these used 16 vCPU-minutes."]}}